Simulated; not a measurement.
{"formula": "Ba2Sr3InGa5", "space_group": "P-6m2", "property": "electric field gradients and quadrupole couplings", "method": {"name": "r²SCAN", "program": "dft", "known_error": "In our tests on 74 crystals, 83 quadrupole couplings of various elements lay typically 10% from the measured ones, and within 25% four times in five, though small ones can be far off."}, "notes": ["The gradients are for atoms at rest. Vzz is the tensor's principal value of largest size. A coupling is the size of eQVzz/h, for the isotope's tabulated quadrupole moment Q (Stone, IAEA, INDC(NDS)-0833, 2021). A site's number counts its element's sites in the structure's order.", "Spin–orbit coupling is left out, which can move the gradients at and beside In. In our tests it moved some heavy elements' by next to nothing, and Bi's in Bi₂Se₃ by over half."], "caution": "Some of these results are doubtful; see the notes after them.", "values": {"sites": {"Ba": {"Vzz_1e21_V_per_m2": -5.01, "asymmetry": 0.0, "isotope": "137Ba", "quadrupole_coupling_size_MHz": 28.6, "highest_NQR_line_MHz": 14.3}, "Sr1": {"Vzz_1e21_V_per_m2": -0.8, "asymmetry": 0.0, "isotope": "87Sr", "quadrupole_coupling_size_MHz": 5.91, "highest_NQR_line_MHz": 0.985}, "Sr2": {"Vzz_1e21_V_per_m2": 1.01, "asymmetry": 0.0, "isotope": "87Sr", "quadrupole_coupling_size_MHz": 7.45, "highest_NQR_line_MHz": 1.24}, "In": {"Vzz_1e21_V_per_m2": 3.28, "asymmetry": 0.0, "isotope": "115In", "quadrupole_coupling_size_MHz": 61.3, "highest_NQR_line_MHz": 10.2}, "Ga1": {"Vzz_1e21_V_per_m2": -0.94, "asymmetry": 0.0, "Vzz_axis": "along c", "isotope": "69Ga", "quadrupole_coupling_size_MHz": 3.89, "highest_NQR_line_MHz": 1.94}, "Ga2": {"Vzz_1e21_V_per_m2": -4.27, "asymmetry": 0.49, "Vzz_axis": "along c", "isotope": "69Ga", "quadrupole_coupling_size_MHz": 17.7, "highest_NQR_line_MHz": 9.18}}}, "structure": {"cell": {"a": 5.891, "c": 10.755}, "sites": [["Ba", "2g", 0, 0, 0.2015], ["Sr", "1c", "1/3", "2/3", 0], ["Sr", "2i", "2/3", "1/3", 0.333], ["In", "1e", "2/3", "1/3", 0], ["Ga", "2h", "1/3", "2/3", 0.3195], ["Ga", "3k", 0.1549, 0.8451, 0.5]], "relaxed_in": "r²SCAN", "starting_structure": "a calculated one from the Open Quantum Materials Database"}, "ground_state": {"method": "r²SCAN", "program": "dft", "energy_above_hull_meV_per_atom": 38, "magnetic_order": "none"}, "notes_on_the_results": {"notes": ["At Ga1, a coarser mesh of k-points changes the gradient by 8%.", "By Löwdin's projections, Ga1's p orbital along the axis of Vzz holds 0.77 electrons, and the two across it 0.72 each on average; Ga2's p orbital along the axis of Vzz holds 0.76 electrons, and the two across it 0.68 each on average. These counts move charge from anions to cations, so they compare only between sites with like neighbours, and to about 0.03 electron. In our tests an imbalance of under 0.2 electron followed the gradient poorly.", "At Ba, Sr1, Sr2 and In, a coarser mesh of k-points may change the gradient by up to a quarter, or by 0.04 × 10²¹ V/m² where it is small."]}, "run_times": {"this_property": ["r²SCAN single point with electric field gradients (11 atoms, 726 k-points): 16 s on 16 vCPUs (AMD EPYC).", "r²SCAN single point with electric field gradients (11 atoms, 405 k-points): 29 s on 4 vCPUs (AMD EPYC).", "r²SCAN single point (11 atoms, 405 k-points, spin-polarised): 90 s on 16 vCPUs (AMD EPYC).", "Together these used 30 vCPU-minutes."]}}